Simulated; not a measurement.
{"formula": "La3Au3Ga", "space_group": "C2/m", "property": "orbital make-up of the electronic states", "method": {"name": "r²SCAN, with Löwdin's projections of the states", "program": "our DFT code", "known_error": "In our tests on 61 crystals, our DFT code and VASP agreed within 0.05 eV on a centre and 1 point on a share nine times in ten, but another choice of orbitals often changes a share by 10 to 60% of itself, and typically moves a centre by 0.1 eV, or by 0.3 for an early metal's d and 0.7 for a metal's p."}, "notes": ["Our DFT code projects the states on free atoms' orbitals, made orthogonal by Löwdin's method, and our own script averages over energy, so counts and shares are approximate.", "A shell's centre is the mean energy of the middle 80% of its filled states, over all its element's atoms, and its marks are the means around their 10% and 90% points. Its count includes its share of the bonds, so a formally empty shell has one too.", "Energies are from the Fermi level, and states are counted down to −12 eV, or −17 for La 5d, Ga 4s and Ga 4p. A shell may have gaps between its marks, so its centre is a mean and needn't be a level. Weight in a distant band can pull a mark far out, and the centre too.", "Densities of states are of both spins, and are converged to about 5%, except beside narrow peaks and in dips. Those at the Fermi level are averaged over about 0.1 eV, so beside a steep edge they take in its tail.", "The rest of the states lies in shells that aren't named, such as most elements' outer s, or in no orbital, as between the atoms. Most metals' empty p shells aren't projected on, so their neighbours' counts and shares take in part of that weight.", "The d shell of La is wide enough to take in part of the neighbours' states, so its weight in the filled states and at the Fermi level can be too high.", "The f shell of La is empty in the free atom, so its count is mixed in from other states, and its weight in the filled states and at the Fermi level depends much on the projection.", "These states are calculated without spin–orbit coupling, which would split Au 5d."], "structure": {"cell": {"a": 11.213, "b": 4.393, "c": 15.73, "beta": 109.75}, "sites": [["La", "4i", 0.0387, 0, 0.3934], ["La", "4i", 0.0964, 0, 0.9197], ["La", "4i", 0.248, 0, 0.2342], ["Au", "4i", 0.3628, 0, 0.4521], ["Au", "4i", 0.3763, 0, 0.9227], ["Au", "4i", 0.4689, 0, 0.7643], ["Ga", "4i", 0.2574, 0, 0.6069]], "relaxed_in": "r²SCAN", "starting_structure": "a calculated one from the Alexandria database"}, "values": {"filled_shells": {"La 5d": {"electrons_per_atom": 2.2, "centre_eV": -2.18, "lower_mark_eV": -5.7, "upper_mark_eV": -0.2}, "La 4f": {"electrons_per_atom": 0.2, "centre_eV": -1.97, "lower_mark_eV": -5.3, "upper_mark_eV": -0.1}, "Au 5d": {"electrons_per_atom": 9.5, "centre_eV": -4.97, "lower_mark_eV": -5.7, "upper_mark_eV": -4.1}, "Ga 4s": {"electrons_per_atom": 1.3, "centre_eV": -6.26, "lower_mark_eV": -8.0, "upper_mark_eV": -2.1}, "Ga 4p": {"electrons_per_atom": 2.3, "centre_eV": -2.27, "lower_mark_eV": -5.5, "upper_mark_eV": -0.2}}, "states_at_the_fermi_level_per_eV_per_atom": 0.88, "mean_states_per_eV_per_atom_in_ranges_from_the_fermi_level": {"−1.5 to 0 eV": 0.63, "−0.3 to 0 eV": 0.86, "0 to 0.3 eV": 0.79, "0 to 1.5 eV": 0.96}, "shares_at_the_fermi_level_percent": {"La 5d": 57, "Ga 4p": 18, "La 4f": 6, "Au 5d": 4, "Ga 4s": 1, "the rest": 14}, "states_at_the_fermi_level_per_eV_per_atom_of_its_element": {"La 5d": 1.17, "La 4f": 0.13, "Au 5d": 0.085, "Ga 4s": 0.038, "Ga 4p": 1.1}}, "ground_state": {"method": "r²SCAN", "program": "our DFT code", "energy_above_hull_meV_per_atom": 62, "magnetic_order": "none"}, "notes_on_the_results": {"notes": ["Within 1.5 eV of the Fermi level the density of states, per eV and atom and averaged over about 0.1 eV, is highest (1.34) at +0.95 eV. Within 1.5 eV of the Fermi level it is lowest (0.27) at the lower end of that range."]}, "run_times": {"this_property": ["Our DFT code, r²SCAN single point with density of states (14 atoms, 9×9×9 k-mesh, 16×16×16 k-mesh for the density of states): 4.7 min on 16 vCPUs (AMD EPYC)."]}}